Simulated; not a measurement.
{"material": "Ti2N", "space_group": "P4_2/mnm (136)", "method": "Plane-wave PAW DFT in our DFT code, on a perfect, fully ordered crystal, which may really be disordered, or stable only at another pressure or temperature. The main method, r²SCAN, relaxed it at 0 K within its space group, and searched its primitive cell for a lower electronic or magnetic state. Its Fermi surface is in r²SCAN, PBEsol, LAK (the meta-GGA of Lebeda, Aschebrock and Kümmel) and HSE06, all from that structure and any moments, with no further search. Spin–orbit coupling is left out unless it's named. The interpolated bands were cut into sheets at a row of energies, for a thermal mean at 295 K, and Chambers's formula was summed over the electrons' semiclassical orbits on them, without magnetic breakdown. Except in any section on phonons, the scattering isn't calculated. Every state is assumed to have either the same mean free path λ or the same relaxation time, whose size then cancels from the weak-field Hall coefficient. In r²SCAN, PBEsol and LAK the sheets are the program's coarser ones, since the run with the usual ones failed. The Hall tensors for assumed scattering in r²SCAN, PBEsol and LAK, at 295 K, and any bands' parts of them, come instead from further runs, in which our own code summed the weak-field limit of Chambers's formula over the sheets' triangles, with no orbits. Those sheets were cut at the usual accuracy, though in r²SCAN, PBEsol and LAK without the program's optional refinement.", "definitions": "The Hall tensor R is that of E = (R B) × J, and is negative for electrons. Its mean is a third of its trace. The Hall density is 1/|eR|, from that mean, and counts the carriers only for a single round pocket. ρλ is the resistivity times an equal path, and its mean is that of the mean conductivity. The Hall mobility is the size of the mean R over the mean resistivity, so in an anisotropic metal it mixes directions. It's left out where the anisotropy is extreme, or puts it above the mobility for every choice of axes. The ballistic conductance is per area of the named plane. x lies along a, y in the plane of a and b, and z at right angles to both.", "tests": "Our tests, as shares of a Hall tensor's largest component (or of 0.5e-10 m³/C, if that is more), for assumed scattering: in the main method, finer meshes and sheets moved about 4,000 metals' tensors at 0 K by a median 0.3%, about one in 100 by over 10%, and the worst by 56%. Our own sum over the triangles stands in for the orbits where the usual sheets failed, where ρλ differs over tenfold between directions, or where the tensors at 0 and 295 K lie very far apart. In PBEsol, VASP with BoltzTraP2 repeated 131 cells of up to 8 atoms within a median 2.5% for equal paths and 5% for equal times, though a tenth were over about 20% off, and the worst 73%. The finer settings moved the mean transverse magnetoresistance at 100 T nm by a median 0.3% of itself and up to 20%, where it's over 0.001%. HSE06's k-mesh is twice as coarse as the others', and neither it nor the phonons' meshes were tested.", "lab_check": "Our Hall coefficients missed their lab check, which was fixed beforehand for equal paths. In 15 nonmagnetic compounds at room temperature, two of them silicides and none an aluminide, the main method's differed from the measured ones by a median 59%, with one sign wrong, and 5 of 14 elements' signs were wrong too. For equal times the compounds' differed by 57%, with no sign wrong. With the phonons' own scattering they differed by 39%, with no sign wrong, in the 14 that gave a value. Most of the measurements are of films or were read off figures, and three doubtful ones were left out. Other studies of three of our worst misses, which we looked for only afterwards, differ from those used by up to tenfold and lie nearer to ours, so these figures may overstate our errors up to twofold.", "series": ["The N–Ti system: Hall coefficients"], "doubts": ["Some of these results are doubtful; see the notes after them."], "with_the_phonons'_scattering": {"method": "The linearised Boltzmann equation was solved at 295 K, at each functional's own 0 K lattice and without spin–orbit coupling, with harmonic phonons and their couplings from density-functional perturbation theory. It leaves out thermal expansion, anharmonicity, defects and all other scattering. The mean free path is ρλ over the resistivity, averaged over three axes.", "by_method": {"r²SCAN": {"Hall_coefficient_1e-10_m3_C": {"field along a": -2.7, "field along c": 13.9, "mean": 2.84}, "resistivity_uohm_cm": {"along a": 37.2, "along c": 13.0, "mean": 23.0}, "mean_free_path_nm": 5.56, "Hall_mobility_cm2_V_s": 12.0, "cell_lengths_A": [4.935, 4.935, 3.023]}}, "the_resistivity's_lab_check": "This method missed its lab check. At room temperature the main method differed from the measured phonon-limited resistivities of 10 compounds by a factor of 1.6 on average (7 too low). Studies of one compound can differ by 70%. It differed from 16 less certain values, most of which include defects' resistance, by a factor of 1.9 on average (15 too low)."}, "Hall_coefficient_at_295_K_for_assumed_scattering_1e-10_m3_C": {"r²SCAN": {"equal_mean_free_paths": {"field along a": -2.54, "field along c": 12.1, "mean": 2.34}, "equal_relaxation_times": {"field along a": -2.82, "field along c": 14.0, "mean": 2.79}}, "PBEsol": {"equal_mean_free_paths": {"field along a": -2.52, "field along c": 10.2, "mean": 1.72}, "equal_relaxation_times": {"field along a": -3.01, "field along c": 11.6, "mean": 1.85}}, "LAK": {"equal_mean_free_paths": {"field along a": -2.49, "field along c": 12.5, "mean": 2.5}, "equal_relaxation_times": {"field along a": -2.72, "field along c": 14.5, "mean": 3.01}}, "HSE06": {"equal_mean_free_paths": {"field along a": -2.53, "field along c": 13.0, "mean": 2.65}, "equal_relaxation_times": {"field along a": -2.79, "field along c": 15.3, "mean": 3.23}}}, "its_mean_for_equal_paths": {"sign": "All 4 methods with a value have it positive, though they share that assumption.", "range_across_methods_1e-10_m3_C": 0.93, "as_percent_of_their_mean_size": 40.0}, "from_that_mean": {"r²SCAN": {"sign": "as of holes", "Hall_density_1e22_per_cm3": 2.67, "Hall_density_per_atom": 0.328, "Hall_mobility_for_each_nm_of_path_cm2_V_s": 1.81}, "PBEsol": {"sign": "as of holes", "Hall_density_1e22_per_cm3": 3.64, "Hall_density_per_atom": 0.446, "Hall_mobility_for_each_nm_of_path_cm2_V_s": 1.35}, "LAK": {"sign": "as of holes", "Hall_density_1e22_per_cm3": 2.5, "Hall_density_per_atom": 0.307, "Hall_mobility_for_each_nm_of_path_cm2_V_s": 1.94}, "HSE06": {"sign": "as of holes", "Hall_density_1e22_per_cm3": 2.35, "Hall_density_per_atom": 0.289, "Hall_mobility_for_each_nm_of_path_cm2_V_s": 2.05}}, "by_band_in_r²SCAN_for_equal_paths": {"about": "The bands near the Fermi level, upwards in energy, but for those with next to no part. Two that a screw axis sticks together on a face of the zone count as one.", "bands": [{"percent_of_the_conductivity": 13.8, "part_of_the_mean_Hall_coefficient_1e-10_m3_C": 1.23}, {"percent_of_the_conductivity": 86.2, "part_of_the_mean_Hall_coefficient_1e-10_m3_C": 1.14}, {"percent_of_the_conductivity": 0.1, "part_of_the_mean_Hall_coefficient_1e-10_m3_C": -0.042}]}, "magnetoresistance": {"about": "The rise of the resistivity in a field, in % and to no finer than 0.001, for equal paths. It depends only on the field times the path. A mean is over fields and currents along x, y and z. These values have no lab check.", "transverse_mean": {"r²SCAN": {"100 T nm": 1.2, "1000 T nm": 37.0}, "PBEsol": {"100 T nm": 1.2, "1000 T nm": 38.0}, "LAK": {"100 T nm": 1.2, "1000 T nm": 37.0}, "HSE06": {"100 T nm": 1.2, "1000 T nm": 37.0}}, "longitudinal_mean": {"r²SCAN": {"100 T nm": 0.6, "1000 T nm": 19.0}, "PBEsol": {"100 T nm": 0.59, "1000 T nm": 17.0}, "LAK": {"100 T nm": 0.62, "1000 T nm": 20.0}, "HSE06": {"100 T nm": 0.68, "1000 T nm": 22.0}}, "in_r²SCAN_at_100_T_nm": {"field along x": {"current along x": 0.85, "current along y": 1.3, "current along z": 0.44}, "field along y": {"current along x": 1.3, "current along y": 0.85, "current along z": 0.44}, "field along z": {"current along x": 1.8, "current along y": 1.8, "current along z": 0.11}}}, "Fermi_surface": {"r²SCAN": {"rho_lambda_1e-16_ohm_m2": {"along a": 20.5, "along c": 7.38, "mean": 12.9}, "mean_speed_1e5_m_s": 4.08, "ballistic_conductance_1e15_S_m2": {"(001)": 0.818, "(100)": 0.427, "(110)": 0.423, "(101)": 0.739, "(111)": 0.691}}, "PBEsol": {"rho_lambda_1e-16_ohm_m2": {"along a": 19.4, "along c": 7.54, "mean": 12.7}, "mean_speed_1e5_m_s": 3.86, "ballistic_conductance_1e15_S_m2": {"(001)": 0.812, "(100)": 0.447, "(110)": 0.443, "(101)": 0.737, "(111)": 0.691}}, "LAK": {"rho_lambda_1e-16_ohm_m2": {"along a": 20.6, "along c": 7.32, "mean": 12.8}, "mean_speed_1e5_m_s": 4.2, "ballistic_conductance_1e15_S_m2": {"(001)": 0.822, "(100)": 0.426, "(110)": 0.422, "(101)": 0.744, "(111)": 0.695}}, "HSE06": {"rho_lambda_1e-16_ohm_m2": {"along a": 21.0, "along c": 7.29, "mean": 12.9}, "mean_speed_1e5_m_s": 5.13, "ballistic_conductance_1e15_S_m2": {"(001)": 0.823, "(100)": 0.417, "(110)": 0.413, "(101)": 0.744, "(111)": 0.694}}}, "at_0_K": {"Hall_coefficient_1e-10_m3_C": {"r²SCAN": {"equal_mean_free_paths": {"field along a": -2.74, "field along c": 11.6, "mean": 2.03}, "equal_relaxation_times": {"field along a": -2.91, "field along c": 14.3, "mean": 2.81}}}, "largest_change_of_a_component_with_finer_meshes_and_sheets_in_r²SCAN": {"equal_mean_free_paths": {"1e-10_m3_C": 0.023, "percent_of_the_largest_component": 0.2}, "equal_relaxation_times": {"1e-10_m3_C": 0.031, "percent_of_the_largest_component": 0.2}}}, "copper_calculated_likewise": {"Hall_coefficient_at_295_K_1e-10_m3_C": {"with_the_phonons'_scattering": {"r²SCAN": -0.399, "PBEsol": -0.389, "RPBE": -0.477}, "equal_mean_free_paths": {"r²SCAN": -0.357, "PBEsol": -0.358, "LAK": -0.35, "HSE06": -0.375}, "equal_relaxation_times": {"r²SCAN": -0.452, "PBEsol": -0.453, "LAK": -0.444, "HSE06": -0.472}}, "transverse_magnetoresistance_at_100_T_nm_percent": {"r²SCAN": 0.027, "PBEsol": 0.027, "LAK": 0.027, "HSE06": 0.028}}, "structure_in_r²SCAN": {"conventional_cell": {"lengths_A": [4.9349, 4.9349, 3.0228], "angles_deg": [90.0, 90.0, 90.0]}, "primitive_vectors_A": [[4.9349, 0.0, 0.0], [0.0, 4.9349, 0.0], [0.0, 0.0, 3.0228]], "fractional_sites": [["Ti", 0.297, 0.297, 0.0], ["Ti", 0.703, 0.703, 0.0], ["Ti", 0.203, 0.797, 0.5], ["Ti", 0.797, 0.203, 0.5], ["N", 0.0, 0.0, 0.0], ["N", 0.5, 0.5, 0.5]]}, "notes_on_the_results": {"doubts": ["In HSE06 the program warned of a possible lower state, with a gap or unpaired spins, though true metals can get that warning too. None was searched for.", "In r²SCAN its ρλ differs 2.8-fold between directions, so a polycrystal's Hall coefficient can lie far from this mean."]}, "run_times": ["r²SCAN relaxation of the crystal, with a search for lower electronic states, in our DFT code (6 atoms): 65 s on 32 vCPUs (AMD EPYC 9755).", "r²SCAN Fermi sheets at 295 K, with their orbits in a magnetic field, in our DFT code, in which at least one calculation stopped for want of memory: 26 s on 16 vCPUs (Intel Xeon).", "r²SCAN Fermi sheets at 295 K, with their orbits in a magnetic field, in our DFT code (6 atoms): 92 s on 16 vCPUs (Intel Xeon).", "r²SCAN Fermi sheets at 0 K, with their orbits in a magnetic field, in our DFT code, 2 runs (6 atoms): 34 to 48 s each on 16 vCPUs (Intel Xeon).", "PBEsol Fermi sheets at 295 K, with their orbits in a magnetic field, in our DFT code, in which at least one calculation stopped for want of memory: 30 s on 16 vCPUs (AMD EPYC 9755).", "PBEsol Fermi sheets at 295 K, with their orbits in a magnetic field, in our DFT code (6 atoms): 75 s on 16 vCPUs (Intel Xeon).", "LAK Fermi sheets at 295 K, with their orbits in a magnetic field, in our DFT code, in which at least one calculation stopped for want of memory: 31 s on 16 vCPUs (AMD EPYC).", "LAK Fermi sheets at 295 K, with their orbits in a magnetic field, in our DFT code (6 atoms): 21 s on 16 vCPUs (AMD EPYC).", "HSE06 Fermi sheets at 295 K, with their orbits in a magnetic field, in our DFT code (6 atoms): 144 s on 16 vCPUs (AMD EPYC 9R45).", "r²SCAN phonons and their Hall coefficient, in our DFT code (6 atoms): 947 s on 32 vCPUs (Intel Xeon).", "r²SCAN Fermi sheets at 295 K, for the sum over their triangles, in our DFT code (6 atoms): 62 s on 16 vCPUs (Intel Xeon).", "PBEsol Fermi sheets at 295 K, for the sum over their triangles, in our DFT code (6 atoms): 51 s on 16 vCPUs (AMD EPYC).", "LAK Fermi sheets at 295 K, for the sum over their triangles, in our DFT code (6 atoms): 29 s on 16 vCPUs (AMD EPYC)."]}